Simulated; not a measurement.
{"formula": "LaInTeO6", "space_group": "P-31c", "property": "Seebeck coefficient against doping and temperature", "of": {"carriers": "electrons"}, "method": {"name": "Boltzmann equation at a constant relaxation time, on HSE06's bands with spin–orbit coupling, as our own script fitted them to its levels and r²SCAN's", "program": "The DFT code and BoltzTraP2 26.3.1", "known_error": "In our only tests with gaps over 1 eV in r²SCAN, on three oxides and TiCoSb, whose gaps reach 2.2 eV, it fell short of all 14 measured coefficients, typically by a third. Our checks add no k-points between the lines that a note describes, so a value can occasionally be off by several times what they show, above all where many bands cross near an edge, as in a supercell."}, "notes": ["Each mass is that of one parabolic band with as many electrons and the same conductivity or Seebeck coefficient.", "The values without an axis are for grains of all orientations side by side.", "While one sign of carrier conducts, the coefficient depends on how the relaxation time changes with energy, and not on its length. The second set of values has scattering in proportion to the density of states, which in doped crystals missed measurements by more, nearly always falling short, and sometimes had the wrong sign.", "The highest power factor is sought among the dopings of 10¹⁷ to 10²¹ per cm³ that give the coefficient the carriers' own sign, and leave the Fermi level within 0.5 eV of the gap.", "Doping only moves the Fermi level in the static crystal's bands, which is crude at 10²¹ per cm³. Phonon drag and polarons are left out, and whether the crystal can be so doped or so heated isn't calculated.", "The remaining notes are on the crystal's structure and ground state.", "The gap in r²SCAN is typically 20 to 30% too narrow, by our tests."], "caution": "Some of these results are doubtful; see the notes after them.", "structure": {"cell": {"a": 5.41, "c": 10.24}, "sites": [["La", "2b", 0, 0, 0], ["In", "2c", "1/3", "2/3", 0.25], ["Te", "2d", "2/3", "1/3", 0.25], ["O", "12i", 0.0322, 0.381, 0.6424]], "relaxed_in": "r²SCAN", "starting_structure": "a calculated one from the Alexandria database"}, "values": {"net_doping_per_cm3": [1e+18, 1e+19, 1e+20, 1e+21], "seebeck_coefficient_microvolt_per_K": {"300 K": [-394, -204, -65, null], "600 K": [-485, -290, -119, null], "900 K": [-540, -343, -161, null]}, "seebeck_coefficient_with_scattering_by_density_of_states_microvolt_per_K": {"300 K": [-347, -161, -38, null], "600 K": [-434, -240, -77, null], "900 K": [-485, -289, -111, null]}, "seebeck_coefficient_by_axis_microvolt_per_K": {"a": {"300 K": [-394, -204, -65, null], "600 K": [-486, -290, -120, null], "900 K": [-540, -344, -162, null]}, "c": {"300 K": [-392, -203, -64, null], "600 K": [-484, -288, -118, null], "900 K": [-538, -341, -159, null]}}, "conductivity_over_relaxation_time_1e18_per_ohm_m_s": {"300 K": [0.059, 0.59, 5.4, null], "600 K": [0.056, 0.56, 5.3, null], "900 K": [0.053, 0.53, 5.0, null]}, "conductivity_over_relaxation_time_by_axis_1e18_per_ohm_m_s": {"a": {"300 K": [0.063, 0.62, 5.8, null], "600 K": [0.06, 0.59, 5.6, null], "900 K": [0.057, 0.56, 5.3, null]}, "c": {"300 K": [0.053, 0.52, 4.7, null], "600 K": [0.05, 0.49, 4.6, null], "900 K": [0.047, 0.46, 4.3, null]}}, "fermi_level_above_the_conduction_band_bottom_eV": {"300 K": [-0.05, 0.02, 0.16, null], "600 K": [-0.16, -0.04, 0.14, null], "900 K": [-0.29, -0.11, 0.12, null]}, "conductivity_mass_in_electron_masses": {"300 K": [0.47, 0.48, 0.52, null], "600 K": [0.5, 0.5, 0.54, null], "900 K": [0.53, 0.53, 0.56, null]}, "seebeck_mass_in_electron_masses": {"300 K": [0.46, 0.46, 0.48, null], "600 K": [0.47, 0.47, 0.48, null], "900 K": [0.48, 0.48, 0.49, null]}, "highest_power_factor_over_relaxation_time_1e10_W_per_m_K2_s": {"300 K": 2.8, "600 K": 7.5, "900 K": 13}, "doping_at_that_power_factor_per_cm3": {"300 K": 3e+19, "600 K": 8e+19, "900 K": 1e+20}, "seebeck_coefficient_at_that_power_factor_microvolt_per_K": {"300 K": -130, "600 K": -136, "900 K": -143}, "gap_of_these_bands_eV": 4.77}, "ground_state": {"method": "r²SCAN", "program": "dft", "energy_above_hull_meV_per_atom": 11, "magnetic_order": "none"}, "notes_on_the_results": {"notes": ["The bands are r²SCAN's, corrected by a fit to HSE06's own levels at 36 k-points. Near the edges the fit misses a point that is left out of it by about 3 meV, on average.", "The bands have a gap of 4.77 eV. HSE06 places f bands only roughly, so these results would be unreliable if the narrow f bands of La lay near a band edge, which this calculation doesn't tell.", "Within 0.3 eV of their bottom, the conduction bands have minima at Γ (one valley).", "The sums count the calculated bands' states within 1.2 eV of the band edges, with BoltzTraP2's limit on the Fermi function's argument (fd._FD_XMAX) set to 60. For the second set, our script finds the mean squared velocity at each energy in bins of 0.005 meV, on up to eight randomly shifted k-meshes.", "BoltzTraP2 interpolated the bands from 248 k-points that symmetry leaves distinct, and misses further points near the edges by about 1 meV. The crystal's lattice planes lie up to 10.2 Å apart, so each k-point near a band edge was put on a line of 16 across the zone, at right angles to those planes. As a check, the sums were repeated with lines of half as many, and with a Fourier series that is smoother from one line to the next, each time with other random shifts. That changes the given tables of Seebeck coefficients and conductivities by 2% or less, with a coefficient's size taken as at least 86 μV/K and at most 500.", "A null Seebeck coefficient at one doping is where the Fermi level would lie over 0.5 eV beyond the gap, which wasn't calculated."]}, "run_times": {"this_property": ["r²SCAN+SOC single point with band energies, 4 runs (18 atoms, 48 k-points): from 9 s (bands at 6 k-points) to 33 s (bands at 75 k-points) on 16 vCPUs (AMD EPYC), summing to 76 s.", "Gaussian-process model of a hybrid's correction to the bands, 3 runs: 1 to 2 s each on 4 vCPUs (AMD EPYC), summing to 4 s.", "HSE06+SOC single point with band energies, 3 runs (18 atoms, 18 k-points, light settings): from 2.2 min (bands at 9 k-points) to 2.7 min (bands at 12 k-points) on 16 vCPUs (AMD EPYC), summing to 7.3 min.", "r²SCAN+SOC single point with band energies, 2 runs (18 atoms, 48 k-points, bands at 92 k-points): 27 to 46 s each on 16 vCPUs (Intel Xeon).", "BoltzTraP2, band interpolation and Boltzmann transport, 3 runs (18 atoms, 16 bands): from 20 s to 26 s (both of those: 248 irreducible k-points) on 4 vCPUs (AMD EPYC), summing to 69 s.", "BoltzTraP2, band interpolation and search for valleys (18 atoms, 16 bands, 70 irreducible k-points): 3 s on 4 vCPUs (AMD EPYC).", "Together these used 2.7 vCPU-hours."]}}